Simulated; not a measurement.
{"formula": "AgPS3", "space_group": "C2/m", "property": "Seebeck coefficient against doping and temperature", "of": {"carriers": "electrons"}, "method": {"name": "Boltzmann equation at a constant relaxation time, on HSE06's bands with spin–orbit coupling, as our own script fitted them to its levels and r²SCAN's", "program": "The DFT code and BoltzTraP2 26.3.1", "known_error": "In our only tests with gaps over 1 eV in r²SCAN, on three oxides and TiCoSb, whose gaps reach 2.2 eV, it fell short of all 14 measured coefficients, typically by a third."}, "notes": ["BoltzTraP2 interpolated the bands from 321 k-points that symmetry leaves distinct, and misses further points near the edges by about 1 meV.", "Each mass is that of one parabolic band with as many electrons and the same conductivity or Seebeck coefficient.", "The values without an axis are for grains of all orientations side by side. In so low a symmetry the axes are the conductivity's principal ones, which are found anew at each doping and temperature.", "While one sign of carrier conducts, the coefficient depends on how the relaxation time changes with energy, and not on its length. The second set of values has scattering in proportion to the density of states, which in doped crystals missed measurements by more, nearly always falling short, and sometimes had the wrong sign.", "The highest power factor is sought among the dopings of 10¹⁷ to 10²¹ per cm³ that give the coefficient the carriers' own sign, and leave the Fermi level within 0.5 eV of the gap.", "Doping only moves the Fermi level in the static crystal's bands, which is crude at 10²¹ per cm³. Phonon drag and polarons are left out, and whether the crystal can be so doped or so heated isn't calculated.", "The remaining notes are on the crystal's structure and ground state.", "r²SCAN puts Cu's and Ag's filled d levels too high, so such a compound's gap is typically 0.6 to 1.1 eV too narrow, and can close."], "caution": "The crystal's structure or ground state is in some doubt; see the notes after the results.", "values": {"net_doping_per_cm3": [1e+18, 1e+19, 1e+20, 1e+21], "seebeck_coefficient_microvolt_per_K": {"300 K": [-553, -356, -169, -49], "600 K": [-644, -446, -253, -100], "900 K": [-701, -503, -308, -135]}, "seebeck_coefficient_with_scattering_by_density_of_states_microvolt_per_K": {"300 K": [-503, -307, -129, -7], "600 K": [-587, -390, -197, -38], "900 K": [-638, -440, -245, -77]}, "seebeck_coefficient_by_axis_microvolt_per_K": {"best conducting": {"300 K": [-542, -345, -180, -59], "600 K": [-661, -464, -270, -121], "900 K": [-724, -526, -331, -158]}, "second": {"300 K": [-564, -367, -158, -32], "600 K": [-623, -425, -231, -72], "900 K": [-672, -474, -279, -104]}, "third": {"300 K": [-552, -355, -172, -50], "600 K": [-647, -449, -256, -84], "900 K": [-692, -494, -297, -104]}}, "conductivity_over_relaxation_time_1e18_per_ohm_m_s": {"300 K": [0.02, 0.2, 2.0, 17], "600 K": [0.019, 0.19, 1.8, 16], "900 K": [0.017, 0.17, 1.6, 14]}, "conductivity_over_relaxation_time_by_axis_1e18_per_ohm_m_s": {"best conducting": {"300 K": [0.026, 0.26, 2.5, 26], "600 K": [0.025, 0.25, 2.6, 25], "900 K": [0.025, 0.25, 2.5, 25]}, "second": {"300 K": [0.024, 0.24, 2.5, 16], "600 K": [0.022, 0.22, 2.1, 14], "900 K": [0.017, 0.17, 1.7, 12]}, "third": {"300 K": [0.0091, 0.091, 0.9, 8.4], "600 K": [0.0087, 0.087, 0.87, 7.4], "900 K": [0.0078, 0.078, 0.77, 6.2]}}, "fermi_level_above_the_conduction_band_bottom_eV": {"300 K": [-0.1, -0.04, 0.04, 0.21], "600 K": [-0.26, -0.14, -0.01, 0.19], "900 K": [-0.44, -0.26, -0.08, 0.16]}, "conductivity_mass_in_electron_masses": {"300 K": [1.4, 1.4, 1.4, 1.7], "600 K": [1.5, 1.5, 1.5, 1.8], "900 K": [1.7, 1.7, 1.7, 2.0]}, "seebeck_mass_in_electron_masses": {"300 K": [1.6, 1.6, 1.6, 1.6], "600 K": [1.6, 1.6, 1.6, 1.8], "900 K": [1.7, 1.7, 1.7, 1.8]}, "highest_power_factor_over_relaxation_time_1e10_W_per_m_K2_s": {"300 K": 5.8, "600 K": 16, "900 K": 26}, "doping_at_that_power_factor_per_cm3": {"300 K": 2e+20, "600 K": 6e+20, "900 K": 8e+20}, "seebeck_coefficient_at_that_power_factor_microvolt_per_K": {"300 K": -140, "600 K": -125, "900 K": -150}, "gap_of_these_bands_eV": 2.33}, "structure": {"cell": {"a": 11.604, "b": 7.022, "c": 7.064, "beta": 129.31}, "sites": [["Ag", "4g", 0, 0.23, 0], ["P", "4i", 0.1523, 0, 0.5886], ["S", "4h", 0, 0.2215, 0.5], ["S", "4i", 0.2, 0, 0.3601], ["S", "4i", 0.3227, 0, 0.9469]], "relaxed_in": "r²SCAN", "starting_structure": "a measured one from the Crystallography Open Database"}, "ground_state": {"method": "r²SCAN", "program": "dft", "energy_above_hull_meV_per_atom": 6, "magnetic_order": "none"}, "notes_on_the_results": {"notes": ["The bands are r²SCAN's, corrected by a fit to HSE06's own levels at 55 k-points. Near the edges the fit misses a point that is left out of it by about 2 meV, on average.", "The bands have a gap of 2.33 eV, against a gap of 1.56 eV in r²SCAN with spin–orbit coupling.", "Within 0.3 eV of their bottom, the conduction bands have minima at the zone-boundary point k = (0, 0, 0.5) (one valley). Here k is in the reciprocal axes of the conventional cell. Valleys with a barrier of under 15 meV between them count as one.", "The remaining notes are on the crystal's structure and ground state.", "Its volume ends 5% larger than in the measured structure from which it began, which is beyond the usual error."]}, "run_times": {"this_property": ["r²SCAN+SOC single point with band energies, 6 runs (10 atoms, 48 k-points): from 7 s (bands at 8 k-points) to 34 s (bands at 151 k-points) on 16 vCPUs (AMD EPYC), summing to 1.8 min.", "Gaussian-process model of a hybrid's correction to the bands, 3 runs: 1 to 2 s each on 4 vCPUs (AMD EPYC), summing to 4 s.", "HSE06+SOC single point with band energies, 2 runs (10 atoms, 16 k-points, light settings): 70 s (bands at 20 k-points) and 75 s (bands at 28 k-points) on 16 vCPUs (AMD EPYC).", "BoltzTraP2, band interpolation and Boltzmann transport (10 atoms, 8 bands, 321 irreducible k-points): 5 s on 4 vCPUs (AMD EPYC).", "BoltzTraP2, band interpolation and search for valleys (10 atoms, 8 bands, 321 irreducible k-points): 3 s on 4 vCPUs (AMD EPYC).", "Together these used 68 vCPU-minutes."]}}